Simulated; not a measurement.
{"title": "F• breaking the Si–O back bond of (*O)₃SiF, from the Si side, on amorphous SiO₂ with 4.1 F per nm², at site 1", "sort": "a radical's attack on a back bond", "process": "chemical etching, by neutral molecules or atoms in a vacuum, with no ions, light or solvent", "equation": "(*O)₃SiF + F(g) → (*O)₂SiF₂ + *O•", "notation": "A star marks an atom that is bound to the rest of the solid, a dot a dangling bond, and (g) one molecule or atom in the gas.", "surface": "amorphous SiO₂ with 4.1 F per nm². The values are those of this slab's site 1 alone, and a glass's other sites can differ widely, even with the same formula.", "molecules": ["F, fluorine atom"], "series": [{"series": "A radical breaks one of a surface atom's bonds (the surface: amorphous SiO₂ with 4.1 F per nm²; the site: 1; the bond: to *O (a back bond); the atom's end groups: F; the atom's bonds to the solid: 3; the atom that the radical attacks: the reacting one)", "what_changes": "the etchant", "here": "F"}, {"series": "A radical breaks one of a surface atom's bonds (the etchant: F; the atom's end groups: F; the atom's bonds to the solid: 3; the atom that the radical attacks: the reacting one; the kind of bond: one to the solid)", "what_changes": "the surface and its site, and where an atom has unlike bonds the one that breaks", "here": "amorphous SiO₂ with 4.1 F per nm²; site 1; (*O)₃SiF; bond to *O (a back bond)"}, {"series": "A radical breaks one of a surface atom's bonds (the etchant: F; the surface: amorphous SiO₂ with 4.1 F per nm²; the site: 1; the atom's end groups at first: F; the atom that the radical attacks: the reacting one; the kind of bond: one to the solid; the earlier steps' gas: HF)", "what_changes": "the number of earlier steps on that atom", "here": "0, (*O)₃SiF, bond to *O (a back bond)"}], "method": {"slab": "The slab was cut from a glass that the learned potential PET-MAD-S 1.6 quenched from the melt, and that r²SCAN+rVV10 relaxed to zero stress. Its lower part is held, and the cut bonds there are capped with H or OH. That potential chose which silanols to condense, and annealed the top, and r²SCAN+rVV10 then chose among several forms. F took the place of every silanol's OH, and one Si bears two. For this record DFT relaxed all but the 34 held atoms of the slab's 95 (Si₂₉H₆O₅₄F₆), in a periodic cell of 12.05 by 12.04 Å at 91° (1.45 nm²) that is 25 Å high.", "dft": "Plane-wave PAW DFT, with a cutoff of 570 eV (around which the plane waves fade out), the Γ point alone, Gaussian smearing of 0.01 eV and a dipole correction. Each gas is one molecule in a box, at the same cutoff. Structures were converged on r²SCAN+rVV10's own forces, to 0.03 eV/Å unless a doubt says otherwise, by our optimiser, in which a learned potential only chooses the next point. Each energy is then a single point with a search for lower electronic states, magnetic ones included. The values in HSE06-D3(BJ), rev-vdW-DF2, RPBE and ωB97M-V are such single points on r²SCAN+rVV10's structures, and not those methods' own minima or saddles. RPBE has no dispersion term, so can put a state that dispersion binds, as it does a large adsorbed molecule, far too high.", "search": "Paths were searched with the potential PET-MAD (PET-MAD-S 1.6, learned from r²SCAN without spin), with D3(BJ) added. From 3 choices of reacting atoms it relaxed 98 poses with the bonds half made, tried to climb from 5 of them to saddles, and drove the bonds from 10 other starts, and found 11 paths, repeats included. The lowest paths, if any, were then tried in DFT. Each saddle has a negative curvature in DFT, and was followed down on both sides. A lower path, or another reaction altogether, may exist. Any barrier between the gas and the path's start wasn't searched for in DFT. Beside those counts, a second search from 24 new starts, with another learned potential, offered DFT two further paths. Paths that begin after some other reaction were refused. That was so for 3 of the first search's tries, so another reaction may come first. The lowest product was also sought by a second search, from new starts. Products with no other broken bond were also sought from every side of the bond. The searches for paths gave DFT none of this step. In a further try DFT led the etchant to the bond along 5 open lines, which PET-MAD had helped to choose. It also started again from 1 saddle of earlier searches, with the product at any like bond now counting. On a line, one of the etchant's atoms was held near points 0.2 Å apart while the rest relaxed roughly, and was then let go. Saddles were sought freely from the humps of any line that ended as asked. Of 6 starts, 6 gave the step's new bonds with no other change, and none took the etchant to another atom or bond. The path that is given came from that try. The adsorbed complex was relaxed from a minimum that this try or an earlier search had met.", "clusters": "A value “on a cluster” is the slab's in ωB97M-V, plus the named method's less ωB97M-V's on H5F2O3Si2, which is cut from each structure around the reacting atoms, with H on its 5 cut bonds. A gas is its own cluster. Those runs are the DFT code's, all-electron and scalar-relativistic, with the functionals in x2c-TZVPPall with added diffuse functions, and with no counterpoise correction. CCSD(T) is on restricted Hartree–Fock orbitals, with a frozen core and frozen natural orbitals, in x2c-TZVPPall, and MP2 adds the step to x2c-QZVPPall with diffuse functions, without extrapolating. Whatever the cluster leaves out, such as most of a molecule's binding by dispersion, stays the hybrid's. As a test of the cut, the change from r²SCAN+rVV10 to ωB97M-V in the barrier differs by 0.02 eV between cluster and slab, or 8% of that value.", "zero_point_terms": "They are harmonic, from the vibrations of 7 atoms at and around the reacting bonds, with all the others held.", "warnings": "The optimiser's points go through the program's interface for dynamics, which can warn of a trajectory's energy whenever the search jumps to an unrelated structure. A real change of electronic state at a given structure shows against its single point, and is then listed as a doubt."}, "known_errors": ["For five abstractions of H from silanes and germane by H or Br atoms in the gas, whose measured activation energies are 0.03 to 0.22 eV, r²SCAN+rVV10 and HSE06-D3(BJ) gave no barrier, and CCSD(T) on r²SCAN+rVV10's paths was 67% too low, so all missed our mark. The highest step of one atom's removal didn't predict the measured activation energies of eight whole etches of Si and SiO₂, and missed our mark. Three of those, all by halogens or their atoms, had a stage for which no path to a stable product was found, and the other five were off by 0.8 eV on average (about 80%).", "In a random 44 steps with a whole barrier, a harder search from another seed moved that by a mean 0.04 eV (3%), and lowered no highest saddle by over 0.05 eV, but in two it found only a barrier 0.3 or 0.5 eV (5 or 48%) higher. Of eight with a partial or stray path, it lowered one by 1.05 eV (75% of those barriers' mean). Of 11 with no barrier, it gave a saddle in one. ", "Energies are electronic ones, extrapolated to no smearing, with no zero-point, thermal or entropy terms and no spin–orbit coupling. They hold for this slab and coverage, and the slab's size wasn't varied for this case.", "A radical's barrier depends on the side from which it comes, and even a harder search can miss the best side. "], "doubts": ["Semilocal DFT spreads an unpaired electron too widely, which usually lowers a radical's barriers, and can remove them."], "reacting_bonds": {"mechanism_searched": "The radical binds to the reacting Si atom, and the bond parts. An attack on the bond's other atom is another step.", "site_and_mechanism": "directly", "bonds_to_form": ["Si74–F96"], "bonds_to_break": ["Si74–O63"]}, "outcome": "One saddle was found on the path. A free etchant may well be drawn to another atom first.", "values": [{"quantity": "barrier", "definition": "The energy of the saddle less that of the adsorbed complex. The path itself starts 0.10 eV above the latter, and no barrier between those two was calculated.", "eV": {"r²SCAN+rVV10": 0.23, "CCSD(T) on a cluster": null, "HSE06-D3(BJ)": 0.31, "rev-vdW-DF2": 0.18, "RPBE": 0.17, "ωB97M-V": 0.35}, "agreement": "The slab's 4 methods with dispersion span 0.17 eV, or 74% of r²SCAN+rVV10's value.", "zero_point_term_to_add_eV": {"r²SCAN+rVV10": -0.01}}, {"quantity": "saddle's energy from the gas", "definition": "The energy of the saddle less that of the reactants apart. It's negative where the saddle lies below the gas's level.", "eV": {"r²SCAN+rVV10": -0.24, "CCSD(T) on a cluster": null, "HSE06-D3(BJ)": 0.13, "rev-vdW-DF2": -0.49, "RPBE": -0.1, "ωB97M-V": 0.17}, "agreement": "The slab's 4 methods with dispersion disagree on the sign, and span 0.66 eV, or 275% of r²SCAN+rVV10's value. RPBE, without dispersion, has the same sign as r²SCAN+rVV10.", "zero_point_term_to_add_eV": {"r²SCAN+rVV10": 0.01}}, {"quantity": "reverse barrier", "definition": "The energy of the saddle less that of the path's end.", "eV": {"r²SCAN+rVV10": 1.56, "CCSD(T) on a cluster": null, "HSE06-D3(BJ)": 1.82, "rev-vdW-DF2": 1.46, "RPBE": 1.95, "ωB97M-V": 1.8}, "agreement": "The slab's 4 methods with dispersion span 0.36 eV, or 23% of r²SCAN+rVV10's value.", "zero_point_term_to_add_eV": {"r²SCAN+rVV10": 0.0}}, {"quantity": "adsorption energy", "definition": "The energy of the adsorbed complex less that of the reactants apart. It's negative where the gas binds, before it reacts. Only places near the reacting sites were searched.", "eV": {"r²SCAN+rVV10": -0.47, "CCSD(T) on a cluster": -0.01, "HSE06-D3(BJ)": -0.18, "rev-vdW-DF2": -0.67, "RPBE": -0.27, "ωB97M-V": -0.18}, "agreement": "The slab's 4 methods with dispersion agree on the sign, and span 0.49 eV, or 104% of r²SCAN+rVV10's value. RPBE, without dispersion, has the same sign as r²SCAN+rVV10.", "zero_point_term_to_add_eV": {"r²SCAN+rVV10": 0.02}}, {"quantity": "reaction energy", "definition": "The energy of the path's end less that of the reactants apart. It's negative where the step releases energy. The product is the minimum in which this path ends, and may not be the lowest.", "eV": {"r²SCAN+rVV10": -1.8, "CCSD(T) on a cluster": -1.59, "HSE06-D3(BJ)": -1.69, "rev-vdW-DF2": -1.95, "RPBE": -2.05, "ωB97M-V": -1.63}, "agreement": "The slab's 4 methods with dispersion agree on the sign, and span 0.32 eV, or 18% of r²SCAN+rVV10's value. RPBE, without dispersion, has the same sign as r²SCAN+rVV10.", "zero_point_term_to_add_eV": {"r²SCAN+rVV10": 0.01}}], "rate_constants": {"about": "log₁₀ of rates in s⁻¹ over one saddle at one site, by harmonic transition-state theory. Each takes its method's energies, and r²SCAN+rVV10's quantum vibrations of the atoms that the zero-point terms cover, with those under 50 cm⁻¹ raised to that. The spread is that of the methods with dispersion. It isn't the whole error, since tunnelling, other paths, anharmonic motion and the other atoms' entropy are left out. None is given where a barrier is too low for the theory, or from a molecule that the method binds by under 3kT. They haven't been checked against measurements, and aren't rates of growth or etching.", "tables": [{"of": "From the gas over the saddle. It's for a free site and an ideal gas at 1 Torr, and holds while adsorbed molecules mostly desorb again. None is given where they would mostly fill the site.", "rates": [{"celsius": 25, "log10_per_second": {"r²SCAN+rVV10": null, "HSE06-D3(BJ)": 1.5, "rev-vdW-DF2": null, "RPBE": null, "ωB97M-V": 0.9}}, {"celsius": 250, "log10_per_second": {"r²SCAN+rVV10": null, "HSE06-D3(BJ)": 2.5, "rev-vdW-DF2": null, "RPBE": 4.7, "ωB97M-V": 2.2}}, {"celsius": 600, "log10_per_second": {"r²SCAN+rVV10": null, "HSE06-D3(BJ)": 3.1, "rev-vdW-DF2": null, "RPBE": 4.5, "ωB97M-V": 2.9}}]}, {"of": "From the adsorbed complex over the saddle. The molecule can desorb instead, so this doesn't rank gases by how readily they react.", "rates": [{"celsius": 25, "log10_per_second": {"r²SCAN+rVV10": 8.4, "HSE06-D3(BJ)": 7.0, "rev-vdW-DF2": 9.2, "RPBE": 9.4, "ωB97M-V": 6.4}, "spread_in_decades": 2.8}, {"celsius": 250, "log10_per_second": {"r²SCAN+rVV10": 10.1, "HSE06-D3(BJ)": 9.2, "rev-vdW-DF2": 10.5, "RPBE": 10.6, "ωB97M-V": 8.9}, "spread_in_decades": 1.6}, {"celsius": 600, "log10_per_second": {"r²SCAN+rVV10": 10.9, "HSE06-D3(BJ)": null, "rev-vdW-DF2": 11.2, "RPBE": 11.2, "ωB97M-V": null}}]}, {"of": "Backwards from the path's end over the saddle.", "rates": [{"celsius": 25, "log10_per_second": {"r²SCAN+rVV10": -14.4, "HSE06-D3(BJ)": -18.8, "rev-vdW-DF2": -12.7, "RPBE": -21.0, "ωB97M-V": -18.5}, "spread_in_decades": 6.1}, {"celsius": 250, "log10_per_second": {"r²SCAN+rVV10": -3.1, "HSE06-D3(BJ)": -5.6, "rev-vdW-DF2": -2.2, "RPBE": -6.9, "ωB97M-V": -5.4}, "spread_in_decades": 3.4}, {"celsius": 600, "log10_per_second": {"r²SCAN+rVV10": 2.9, "HSE06-D3(BJ)": 1.4, "rev-vdW-DF2": 3.4, "RPBE": 0.6, "ωB97M-V": 1.5}, "spread_in_decades": 2.0}]}]}, "notes": ["A separate search over sites and conformers found no product of this equation alone that lies more than 0.05 eV below this path's.", "In the potential, 2 of the 11 paths that were found reached the product with no saddle.", "CCSD(T) on a cluster gave no energy for the saddle. Its T₁ diagnostic of 0.037 is too large for one reference to be trusted."], "states": {"about": "All of these are r²SCAN+rVV10's, unless a key names another method. An atom's number is its place in the cell, and a bonded neighbour is any atom within about 1.3 times the sum of the covalent radii, which at a saddle can be a mere contact. Energies count from the surface before the step, with any arriving gas far away. An imaginary wavenumber is from DFT's curvature along a direction that the optimiser's model gave, so its size is a lower limit. Atoms' moments are Hirshfeld's. A slab's gap and edges are those of the whole thin slab at its k-points, surface states and underside included, so they aren't the material's own. The dipole is the whole cell's, and is positive where its positive end is on top.", "in_order": [{"state": "the surface before the step", "is": "a minimum", "lengths_Å": {"Si74–O63": 1.63}, "bonded_neighbours_Å": {"O63": "Si48 1.62, Si74 1.63", "Si74": "F94 1.56, O77 1.61, O78 1.62, O63 1.63"}, "bader_charges_e": {"O63": -1.67, "Si74": 3.37}, "gap_eV": {"r²SCAN+rVV10": 6.5, "HSE06-D3(BJ)": 7.66}, "band_edges_from_the_vacuum_eV": {"r²SCAN+rVV10": {"highest_filled": -8.84, "lowest_empty": -2.35}, "HSE06-D3(BJ)": {"highest_filled": -9.82, "lowest_empty": -2.16}}, "dipole_e_Å": -0.89, "angles_deg": {"Si74–O63–Si48": 125}}, {"state": "the arriving gas", "is": "an atom of F", "bonded_neighbours_Å": {"F96": "none"}, "bader_charges_e": {"F96": 0.0}, "moments_muB": {"molecule": 1.0, "F96": 1.0}}, {"state": "the adsorbed complex", "is": "a minimum off the path, the lowest that was found with the gas whole, which may lie at another site", "energy_eV": -0.47, "lengths_Å": {"F96–O63": 2.13, "F96–Si48": 2.74}, "bonded_neighbours_Å": {"Si48": "O35 1.61, O50 1.61, O44 1.63, O63 1.66", "O63": "Si48 1.66, Si74 1.67", "F96": "none"}, "bader_charges_e": {"Si48": 3.36, "O63": -1.48, "F96": -0.24}, "moments_muB": {"cell": 1.0, "F96": 0.73, "O63": 0.22}, "gap_eV": {"r²SCAN+rVV10": 1.54, "HSE06-D3(BJ)": 3.17}, "dipole_e_Å": -0.85}, {"state": "the path's start", "is": "a minimum", "energy_eV": -0.37, "lengths_Å": {"Si74–F96": 2.79, "Si74–O63": 1.63}}, {"state": "the saddle", "is": "a saddle", "energy_eV": -0.24, "lengths_Å": {"Si74–F96": 2.07, "Si74–O63": 1.67}, "angles_deg": {"O63–Si74–F96": 157}, "imaginary_wavenumber_per_cm": 166, "bonded_neighbours_Å": {"O63": "Si48 1.62, Si74 1.67", "Si74": "F94 1.56, F96 2.07, O78 1.61, O63 1.67, O77 1.67", "F96": "Si74 2.07"}, "bader_charges_e": {"O63": -1.65, "Si74": 3.37, "F96": -0.4}, "moments_muB": {"cell": 1.0, "F96": 0.55, "O77": 0.39}, "gap_eV": {"r²SCAN+rVV10": 1.57, "HSE06-D3(BJ)": 3.08}, "dipole_e_Å": -1.01}, {"state": "the path's end", "is": "a minimum", "energy_eV": -1.8, "lengths_Å": {"Si74–F96": 1.57, "Si74–O63": 4.28}, "bonded_neighbours_Å": {"O63": "Si48 1.64", "Si74": "F94 1.56, F96 1.57, O78 1.60, O77 1.61", "F96": "Si74 1.57"}, "bader_charges_e": {"O63": -0.87, "Si74": 3.38, "F96": -0.85}, "moments_muB": {"cell": -1.0, "O63": -0.86}, "gap_eV": {"r²SCAN+rVV10": 1.93, "HSE06-D3(BJ)": 3.6}, "dipole_e_Å": -0.98}]}, "structures": {"about": "Positions in Å of the reacting groups and the atoms that hold them, with the vacuum along +z. The minima and saddles are r²SCAN+rVV10's. The slab is periodic in its plane, so two bonded atoms may be printed a cell apart.", "the path's start": "Si48 7.62 2.45 11.97; O63 7.10 2.83 13.46; Si74 7.38 1.95 14.81; O77 6.14 0.88 14.83; O78 8.72 1.06 14.85; F94 7.26 2.89 16.05; F96 6.47 0.15 16.73", "the saddle": "Si48 7.61 2.44 12.01; O63 7.10 2.80 13.50; Si74 7.36 1.95 14.91; O77 6.05 0.94 14.73; O78 8.72 1.09 14.83; F94 7.27 3.10 15.98; F96 6.86 0.76 16.54", "the path's end": "Si48 7.53 2.58 11.94; O63 6.74 3.38 13.13; Si74 8.10 0.66 16.14; O77 7.00 0.27 15.03; O78 9.58 0.27 15.67; F94 7.99 2.20 16.41; F96 7.80 -0.10 17.48"}, "notes_on_the_results": {"doubts": ["This is one patch of 1.5 nm² of one glass, whose sites differ from each other and from other patches'. It has strained small rings, and hollows about 5 Å deep. Its highest filled level lies at its back."]}, "run_times": ["search for the step's paths with the learned potential PET-MAD and D3(BJ), 2 runs (96 atoms): 1,822 to 2,145 s each on 16 vCPUs (AMD EPYC, Intel Xeon).", "starts for a second search with the learned potential PET-MAD and D3(BJ), 2 runs (96 atoms): 181 to 235 s each on 8 vCPUs (AMD EPYC).", "searches for saddles and their ends with a learned potential, and not DFT, 2 runs (96 atoms): 10 to 102 s each on one shared H100.", "single points on a second search's paths with the learned potential PET-MAD and D3(BJ), 2 runs (96 atoms): 30 to 76 s each on 4 vCPUs (AMD EPYC, Intel Xeon).", "r²SCAN+rVV10 relaxation, with the learned potential PET-MAD choosing the steps, 8 runs (95 to 96 atoms): 36 to 1,650 s each on 16 vCPUs (AMD EPYC, AMD EPYC 9755, Intel Xeon 6975P-C).", "r²SCAN+rVV10 single point, with a search for lower electronic states, 14 runs (95 to 96 atoms): 107 to 288 s each on 16 vCPUs (AMD EPYC, AMD EPYC 9755, Intel Xeon, Intel Xeon 6975P-C, Intel Xeon Platinum 8488C).", "r²SCAN+rVV10 relaxation of a molecule in the DFT code, with the learned potential PET-MAD choosing the steps (1 atoms): 19 s on 8 vCPUs (AMD EPYC).", "r²SCAN+rVV10 single point of a molecule in the DFT code, with a search for lower electronic states (1 atoms): 22 s on 8 vCPUs (AMD EPYC).", "r²SCAN+rVV10 search for saddles and their ends in the DFT code, with the learned potential PET-MAD choosing the steps, 2 runs (96 atoms): 3,851 to 15,777 s each on 16 vCPUs (AMD EPYC, Intel Xeon 6975P-C).", "search for the lowest product with the learned potential PET-MAD and D3(BJ) (96 atoms): 394 s on 16 vCPUs (AMD EPYC).", "rev-vdW-DF2 single point of a molecule in the DFT code, with a search for lower electronic states (1 atoms): 17 s on 8 vCPUs (AMD EPYC).", "RPBE single point of a molecule in the DFT code, with a search for lower electronic states (1 atoms): 8 s on 8 vCPUs (AMD EPYC).", "HSE06-D3(BJ) single point of a molecule in the DFT code, with a search for lower electronic states (1 atoms): 10 s on 8 vCPUs (AMD EPYC).", "rev-vdW-DF2 single point, with a search for lower electronic states, 3 runs (95 to 96 atoms): 44 to 143 s each on 16 vCPUs (AMD EPYC 9755, Intel Xeon).", "RPBE single point, with a search for lower electronic states, 3 runs (95 to 96 atoms): 19 to 76 s each on 16 vCPUs (AMD EPYC, Intel Xeon 6975P-C).", "HSE06-D3(BJ) single point, with a search for lower electronic states, 3 runs (95 to 96 atoms): 13 to 17 s each on one H100.", "r²SCAN+rVV10 force constants by finite differences in the DFT code, 13 runs (95 to 96 atoms): 233 to 1,389 s each on 16 vCPUs (AMD EPYC, AMD EPYC 9755, Intel Xeon, Intel Xeon 6975P-C, Intel Xeon Platinum 8259CL, Intel Xeon Platinum 8488C).", "r²SCAN+rVV10 force constants by finite differences in the DFT code (1 atoms): 24 s on 8 vCPUs (AMD EPYC).", "ωB97M-V single point, with a search for lower electronic states, 2 runs (95 to 96 atoms): 23 to 49 s each on one H100.", "ωB97M-V single point of a molecule in the DFT code, with a search for lower electronic states (1 atoms): 30 s on 8 vCPUs (AMD EPYC).", "rev-vdW-DF2 single points on 3 structures in the DFT code, with a search for lower electronic states, 4 runs (96 atoms): 257 to 289 s each on 16 vCPUs (AMD EPYC 9755, Intel Xeon 6975P-C).", "RPBE single points on 3 structures in the DFT code, with a search for lower electronic states, 4 runs (96 atoms): 151 to 203 s each on 16 vCPUs (AMD EPYC 9755, Intel Xeon 6975P-C).", "HSE06-D3(BJ) single points on 3 structures in the DFT code, with a search for lower electronic states, 4 runs (96 atoms): 43 to 62 s each on one H100.", "ωB97M-V single points on 3 structures in the DFT code, with a search for lower electronic states, 4 runs (96 atoms): 87 to 98 s each on one H100.", "single points of a molecule or a capped cluster in HSE06-D3(BJ), ωB97M-V, r²SCAN+rVV10, in a triple-zeta basis, in the DFT code, 10 runs (1 to 12 atoms): 3 to 59 s each on 8 vCPUs (AMD EPYC, AMD EPYC 9755).", "CCSD(T) of a molecule or a capped cluster in a triple-zeta basis, with MP2 in a quadruple-zeta one, in the DFT code, 9 runs (11 to 12 atoms): 33 to 322 s each on 16 vCPUs (AMD EPYC 9755, Intel Xeon, Intel Xeon 6975P-C, Intel Xeon Platinum 8375C, Intel Xeon Platinum 8488C).", "CCSD(T) of a molecule or a capped cluster in a triple-zeta basis, with MP2 in a quadruple-zeta one, in the DFT code (1 atoms): 5 s on 8 vCPUs (AMD EPYC).", "search for open lines to the bond with the learned potential PET-MAD and D3(BJ) (96 atoms): 1,312 s on 16 vCPUs (AMD EPYC).", "r²SCAN+rVV10 search for a direct attack in the DFT code, with the learned potential PET-MAD choosing the steps, 6 runs (96 atoms): 1,562 to 8,042 s each on 16 vCPUs (AMD EPYC 9755, Intel Xeon 6975P-C, Intel Xeon Platinum 8375C).", "first guesses at the step's saddles with the learned potential PET-MAD and D3(BJ) (96 atoms): 401 s on 16 vCPUs (AMD EPYC).", "relaxations with a learned potential, and not DFT (96 atoms): 37 s on one shared H100.", "checks of the proposed structures with the learned potential PET-MAD and D3(BJ) (96 atoms): 25 s on 8 vCPUs (AMD EPYC).", "search for an intact product with the learned potential PET-MAD and D3(BJ) (96 atoms): 745 s on 16 vCPUs (AMD EPYC)."]}